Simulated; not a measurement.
{"formula": "Ca2Bi2O2S3", "space_group": "C2/m", "property": "refractive index and optical absorption", "method": {"name": "r²SCAN with spin–orbit coupling, by independent particles, with the shift that would give HSE06's gap without the coupling, and without excitons, local fields or phonons", "program": "dft", "known_error": "In our tests it missed 15 measured gaps of compounds of Tl, Pb or Bi by 0.4 eV on average, mostly too low, and eight refractive indices were 4% too high."}, "notes": ["Each transition is smeared by 0.1 eV, which limits how well an onset is placed.", "The remaining notes are on the crystal's structure and ground state.", "Without spin–orbit coupling, the gap in r²SCAN of a compound of Pb, Bi or Po can be far wider than the real one, as it is in PbTe and Bi₂Te₃.", "With spin–orbit coupling a gap in r²SCAN is usually too narrow, so it needn't be nearer the real one than the gap without."], "caution": "Some of these results are doubtful; see the notes after them.", "values": {"refractive_index_at_long_wavelengths": 2.85, "electronic_permittivity": 8.1, "refractive_index_at_589_nm": 3.44, "refractive_index_at_589_nm_by_polarisation": {"at 6° from c": 2.53, "nearly perpendicular to the bc plane": 3.64, "along b": 3.98}, "birefringence_at_long_wavelengths": 0.766, "birefringence_at_589_nm": 1.448, "abbe_number": null, "onset_of_direct_absorption_at_1_per_μm_eV": 1.83, "onset_above_band_gap_eV": 0.01, "onset_of_direct_absorption_at_10_per_μm_eV": 2.43, "direct_absorption_at_589_nm_per_μm": 5.4, "efficiency_of_an_ideal_solar_cell_0.5_μm_thick_by_direct_absorption_percent": 25.6}, "structure": {"cell": {"a": 12.805, "b": 3.916, "c": 9.927, "beta": 127.9}, "sites": [["Ca", "4i", 0.1068, 0, 0.361], ["Bi", "4i", 0.292, 0, 0.8559], ["O", "4i", 0.2901, 0, 0.6406], ["S", "2a", 0, 0, 0], ["S", "4i", 0.3955, 0, 0.2637]], "relaxed_in": "r²SCAN", "starting_structure": "a calculated one, made by putting other elements into a structure from the Materials Project or the Crystallography Open Database and relaxing it with the learned potential PET-OMat"}, "ground_state": {"method": "r²SCAN", "program": "dft", "energy_above_hull_meV_per_atom": 13, "magnetic_order": "none"}, "notes_on_the_results": {"notes": ["Every transition is moved up by 0.30 eV, which without the coupling would make the least direct gap 2.32 eV, as in HSE06. The coupling narrows r²SCAN's least direct gap by 0.50 eV, to 1.52 eV, which the shift makes 1.82 eV. It narrows r²SCAN's band gap by 0.50 eV, and the same change turns the 2.32 eV in HSE06 into 1.82 eV.", "Some polarisation reaches 1 per μm at 1.82 eV, and at 2.40 eV all of them do, a spread of 0.58 eV. The first polarisation lies perpendicular to the bc plane and the last at 6° from c, 84° apart.", "Up to 9 eV, the mean ε₂, smoothed, has peaks of 11 at 3.3 eV and 11 at 4.1 eV.", "Light of 589 nm lies above the direct gap, so the index there is the real part of a complex one, which we haven't tested and which can change fast with the wavelength. The mean index rises by 0.2759 from 656 to 486 nm, for an Abbe number of 8.8, which doesn't count, since the crystal absorbs at or near those wavelengths.", "Sunlight (AM1.5G) offers 19.1 mA/cm² above the band gap of 1.82 eV, of which a film 500 nm thick on a mirror, with no reflection at its front, absorbs 18.3. With only the radiative loss of a perfect absorber with that gap, a film's efficiency would be 25.6%.", "Without the coupling, by the same functional and shift, absorption would reach 1 per μm at 2.42 eV, which is 0.10 eV above its band gap of 2.32 eV; the spread between polarisations would be 0.83 eV; the index at 589 nm would be 3.05; a film's efficiency would be 13.2%."]}, "run_times": {"this_property": ["r²SCAN single point (9 atoms, 48 k-points): 8 s on 4 vCPUs (AMD EPYC).", "HSE06 single point with band energies (9 atoms, 60 k-points, bands at 5 k-points): 18 s on 16 vCPUs (AMD EPYC).", "r²SCAN+SOC single point with band energies (9 atoms, 48 k-points, with a search for the band edges over many further k-points): 11 s on 16 vCPUs (AMD EPYC).", "r²SCAN+SOC single point with independent-particle optics (9 atoms, 108 k-points, 2,916-point k-mesh for the optics, 96 empty bands): 13 min on 32 vCPUs (AMD EPYC).", "r²SCAN single point with independent-particle optics (9 atoms, 108 k-points, 2,916-point k-mesh for the optics, 48 empty bands): 1.8 min on 16 vCPUs (AMD EPYC).", "r²SCAN single point with independent-particle optics (9 atoms, 108 k-points, 48 empty bands): 4.9 min on 4 vCPUs (AMD EPYC).", "Together these used 7.9 vCPU-hours."]}}